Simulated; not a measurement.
{"material": "amorphous As₄₈Sb₁₄Se₃₈", "nominal_atomic_percent": {"As": 48.0, "Sb": 14.0, "Se": 38.0}, "how_its_cells_were_made": "A learned potential (a NEP) cooled 6 melts of about 100 atoms (starting temperature 1200 K) at 0.7 K/ps, under 0.3 GPa, and another, PET-MAD, annealed them. VASP, in r²SCAN+rVV10 without spin, then relaxed each glass's atoms and volume at 0 K. The melts were cooled under a load, which was chosen to bring six trial glasses near their measured densities. So fast a quench leaves more disorder than a real glass has, and the composition may really crystallise or unmix.", "cell": "Number 1 of 6. One cell's values scatter about the glass's.", "atoms_in_the_cell": {"As": 48, "Sb": 14, "Se": 38}, "structure": {"method": "A learned potential's quench, last relaxed in r²SCAN+rVV10 by our DFT code.", "cubic_cell_side_angstrom": 14.179, "positions_angstrom": {"As": [[8.29, 12.23, 11.84], [3.0, 0.7, 5.78], [9.44, 1.32, 11.0], [11.61, 12.95, 6.39], [2.91, 6.92, 9.52], [5.44, 11.83, 9.77], [3.51, 6.51, 5.35], [6.13, 4.2, 4.74], [6.01, 9.39, 9.24], [12.33, 1.75, 8.51], [7.77, 12.6, 9.43], [12.94, 0.53, 5.26], [8.39, 3.51, 11.51], [9.33, 1.19, 14.17], [0.09, 6.51, 6.6], [9.06, 4.78, 7.17], [3.15, 13.79, 2.02], [0.53, 7.41, 10.08], [2.04, 3.33, 8.2], [4.09, 2.49, 7.11], [0.39, 8.59, 7.91], [0.19, 1.88, 11.08], [12.19, 7.06, 12.38], [7.11, 0.91, 8.78], [9.58, 6.83, 9.91], [10.69, 7.31, 0.14], [13.25, 11.78, 2.67], [6.24, 9.04, 11.73], [14.15, 12.27, 7.9], [5.94, 11.46, 12.2], [7.72, 0.35, 12.49], [4.67, 0.57, 8.76], [11.29, 0.33, 2.79], [12.89, 5.37, 8.34], [0.06, 0.57, 7.38], [6.82, 5.48, 0.52], [7.41, 3.02, 6.47], [11.02, 7.02, 7.86], [1.11, 11.68, 5.75], [0.43, 13.37, 4.04], [12.99, 2.05, 13.25], [12.52, 13.42, 0.95], [2.27, 5.68, 7.44], [10.25, 4.47, 10.17], [11.12, 0.42, 12.68], [4.51, 13.15, 6.83], [11.55, 4.64, 12.26], [4.14, 1.19, 3.66]], "Sb": [[3.12, 4.32, 10.46], [12.52, 10.43, 11.26], [9.39, 9.3, 12.98], [8.47, 4.44, 3.42], [1.96, 12.46, 11.36], [13.68, 3.82, 1.96], [8.24, 8.46, 2.55], [4.75, 2.33, 13.51], [3.6, 6.62, 13.73], [6.4, 13.81, 3.46], [3.32, 3.69, 2.96], [13.38, 7.77, 1.79], [9.47, 9.97, 5.56], [2.09, 9.55, 3.54]], "Se": [[6.73, 13.56, 5.98], [14.03, 9.76, 4.94], [7.71, 6.3, 8.48], [8.81, 2.19, 4.68], [9.48, 6.04, 5.16], [8.3, 9.83, 8.96], [12.4, 5.75, 3.11], [0.98, 3.21, 4.07], [9.8, 12.5, 4.92], [6.41, 3.16, 1.19], [2.3, 0.88, 11.66], [0.83, 4.13, 11.65], [0.74, 9.44, 11.44], [11.72, 10.27, 13.78], [5.86, 6.34, 5.74], [12.37, 3.54, 6.82], [2.58, 3.2, 0.51], [5.68, 5.46, 12.58], [4.94, 14.09, 0.36], [9.9, 5.03, 13.99], [10.48, 0.34, 7.87], [6.53, 2.9, 10.12], [7.13, 9.89, 4.42], [3.91, 8.84, 12.39], [10.6, 9.15, 3.33], [0.88, 10.89, 1.41], [3.31, 8.67, 6.13], [1.73, 7.2, 2.49], [2.24, 12.15, 8.79], [11.3, 2.66, 2.23], [7.88, 10.24, 0.67], [4.41, 12.07, 3.16], [13.58, 12.84, 11.43], [0.19, 0.68, 0.54], [12.21, 9.12, 8.13], [5.09, 6.77, 1.71], [14.12, 6.61, 13.75], [9.31, 13.65, 1.66]]}}, "density": {"method": "The volume that VASP's r²SCAN+rVV10 gave after the learned potential's quench.", "known_error": "It was about 4% under the measured density in 32 chalcogenide glasses and films.", "g_per_cm3": 4.84}, "thermal_conductivity": {"method": "Calculated by the harmonic theory of Allen and Feldman, in r²SCAN+rVV10 without spin, by our plane-wave PAW DFT code. That relaxed the cell's atoms again at its volume, to 0.003 eV/Å, and found its force constants by perturbation theory, at 300 eV and Γ. They were interpolated to 4×4×4 wavevectors, with the long-ranged forces of the Born charges. A mode's diffusivity sums its couplings to the others by the heat flux, and we gave that sum's delta function a Gaussian's standard deviation of 0.38 meV, which is four spacings of the lower half of the modes. The modes have Bose–Einstein statistics, and the structure is frozen at every temperature. Anharmonicity, the long free paths of sound waves, any electrons' heat and a film's interfaces are left out.", "known_error": "It usually reads low, and it failed its check on changes. For about 35 chalcogenide glasses and films at room temperature, it gave a median of about 0.75 of the measured value, and 0.6 to 1.15 for eight in ten. Most bulk selenides read about 0.7, as did Ge₂Sb₂Te₅, the best-measured film, while one laboratory's films and two Te-rich glasses mostly read high. It followed the changes among bulk Ge–Ga–Se glasses, but among like tellurides it did worse than assuming none. Other temperatures are unchecked, and many such glasses soften or crystallise below 600 K.", "at_300_k_w_per_m_k": 0.15, "along_x_y_and_z_at_300_k_w_per_m_k": [0.135, 0.163, 0.151], "by_temperature_w_per_m_k": {"100 K": 0.136, "150 K": 0.144, "200 K": 0.147, "250 K": 0.149, "300 K": 0.15, "400 K": 0.15, "500 K": 0.151, "600 K": 0.151}}, "dielectric_response": {"method": "Perturbation theory in r²SCAN+rVV10 by our DFT code, on one shifted k-point, with the ions' part from the harmonic modes at Γ. One soft mode can dominate that part in a cell.", "known_error": "These weren't checked against measurements, and defect levels in a quenched cell's gap can inflate them. In 99 chalcogenide cells the electronic constant was a median 6% above that of a method in VASP, and the static one 9%. In this cell, the program warned that the k-points may be too few for this response.", "electronic_dielectric_constant": 11.3, "static_dielectric_constant": 18.1, "mean_born_charges_e": {"As": 0.5, "Sb": 2.72, "Se": -1.63}}, "run_times": ["r²SCAN+rVV10 relaxation, perturbation theory with a field and Allen–Feldman sums in our DFT code (100 atoms): 992 s on 16 vCPUs (AMD EPYC)."]}